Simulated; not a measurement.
{"formula": "C7H13N3O3", "space_group": "P2_1", "property": "orbital make-up of the electronic states", "method": {"name": "r²SCAN+rVV10, with Löwdin's projections of the states", "program": "our DFT code", "known_error": "In our tests on 61 crystals, our DFT code and VASP agreed within 0.05 eV on a centre and 1 point on a share nine times in ten, but another choice of orbitals often changes a share by 10 to 60% of itself, and typically moves a centre by 0.1 eV, or by 0.3 for an early metal's d and 0.7 for a metal's p."}, "notes": ["Our DFT code projects the states on free atoms' orbitals, made orthogonal by Löwdin's method, and our own script averages over energy, so counts and shares are approximate.", "A shell's centre is the mean energy of the middle 80% of its filled states, over all its element's atoms, and its marks are the means around their 10% and 90% points. Its count includes its share of the bonds, so a formally empty shell has one too.", "Energies are from the valence-band top, and states are counted down to −12 eV. A shell may have gaps between its marks, so its centre is a mean and needn't be a level. Weight in a distant band can pull a mark far out, and the centre too.", "The shares of the highest filled and the lowest empty state are means over any states that are degenerate with them. Those within 0.3 eV can differ, since a flatter band nearby can outweigh that state.", "The rest of the states lies in shells that aren't named, such as most elements' outer s, or in no orbital, as between the atoms.", "The remaining notes are on the crystal's structure and ground state.", "In a crystal of molecules, the gap in r²SCAN+rVV10 was typically 35 to 45% narrower than by G₀W₀ in our tests."], "caution": "Some of these results are doubtful; see the notes after them.", "values": {"filled_shells": {"C 2p": {"electrons_per_atom": 2.6, "centre_eV": -5.66, "lower_mark_eV": -9.2, "upper_mark_eV": -2.6}, "H 1s": {"electrons_per_atom": 0.6, "centre_eV": -5.74, "lower_mark_eV": -9.0, "upper_mark_eV": -3.7}, "O 2p": {"electrons_per_atom": 4.7, "centre_eV": -3.26, "lower_mark_eV": -6.9, "upper_mark_eV": -0.8}, "N 2p": {"electrons_per_atom": 3.4, "centre_eV": -6.27, "lower_mark_eV": -10.3, "upper_mark_eV": -1.3}}, "shares_within_0.3_eV_of_the_valence_band_top_percent": {"C 2p": 55, "O 2p": 33, "N 2p": 9, "H 1s": 1, "the rest": 1}, "shares_within_0.3_eV_of_the_conduction_band_bottom_percent": {"C 2p": 57, "O 2p": 22, "N 2p": 12, "H 1s": 4, "the rest": 5}, "shares_of_the_highest_filled_state_percent": {"C 2p": 56, "O 2p": 30, "N 2p": 10, "H 1s": 2, "the rest": 1}, "shares_of_the_lowest_empty_state_percent": {"C 2p": 57, "O 2p": 23, "N 2p": 12, "H 1s": 2, "the rest": 6}}, "structure": {"cell": {"a": 7.976, "b": 6.527, "c": 8.411, "beta": 97.59}, "sites": [["C", "2a", 0.0519, 0, 0.2853], ["C", "2a", 0.0646, 0.5355, 0.4623], ["C", "2a", 0.137, 0.4557, 0.9672], ["C", "2a", 0.1748, 0.9467, 0.0428], ["C", "2a", 0.2548, 0.491, 0.7142], ["C", "2a", 0.2751, 0.4655, 0.88], ["C", "2a", 0.4424, 0.9949, 0.704], ["H", "2a", 0.0623, 0.0927, 0.5742], ["H", "2a", 0.0794, 0.3893, 0.403], ["H", "2a", 0.1323, 0.911, 0.9179], ["H", "2a", 0.1576, 0.643, 0.4278], ["H", "2a", 0.2466, 0.0892, 0.0516], ["H", "2a", 0.2538, 0.8238, 0.0992], ["H", "2a", 0.3187, 0.3633, 0.2463], ["H", "2a", 0.3375, -0.0103, 0.6071], ["H", "2a", 0.3897, 0.3868, 0.4432], ["H", "2a", 0.3991, 0.9516, 0.8167], ["H", "2a", 0.4018, 0.4535, 0.9431], ["H", "2a", 0.5056, 0.6495, 0.2865], ["H", "2a", 0.5296, 0.7015, 0.6632], ["O", "2a", 0.1461, 0.4362, 0.1162], ["O", "2a", 0.1963, 0.0161, 0.3568], ["O", "2a", 0.374, 0.4983, 0.6292], ["N", "2a", 0.0244, 0.9677, 0.1225], ["N", "2a", 0.0892, 0.5117, 0.6362], ["N", "2a", 0.4252, 0.35, 0.3322]], "relaxed_in": "r²SCAN+rVV10", "starting_structure": "a measured one from the Crystallography Open Database"}, "ground_state": {"method": "r²SCAN+rVV10", "program": "our DFT code", "energy_above_hull_meV_per_atom": 120, "magnetic_order": "none"}, "notes_on_the_results": {"notes": ["What a shell has below the lowest energy that is counted, as in the 2s bands of N, O and F, is left out, so its count can be short. That limit may run through a band here, so the marks and centres of N 2p may depend on it.", "The remaining notes are on the crystal's structure and ground state.", "Its volume ends 7% smaller and its cell's b ends 6% shorter than in the measured structure from which it began. The calculation leaves out thermal and zero-point expansion."]}, "run_times": {"this_property": ["Our DFT code, r²SCAN+rVV10 single point with density of states (52 atoms, 48 k-points, 441-point k-mesh for the density of states): 2.0 min on 16 vCPUs (AMD EPYC)."]}}